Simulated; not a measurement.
{"formula": "RbTl2ZnCl5", "space_group": "I4/mcm", "property": "refractive index and optical absorption", "method": {"name": "r²SCAN+rVV10 by independent particles, moved to HSE06's gap, without excitons, local fields, phonons or spin–orbit coupling", "program": "dft", "known_error": "In our tests on 54 crystals with direct gaps over 1.2 eV, it missed the refractive index measured below the gap by 3% on average, while Abbe numbers were about a quarter too high, and absorption near the edge was often only half the measured."}, "notes": ["If p, d or f levels of Tl form a band edge, spin–orbit coupling mixes them, which can shrink the spread between polarisations.", "The onsets share the error of HSE06's gap. In our tests on ten halides of Tl or Pb, HSE06 without spin–orbit coupling missed the measured gap by 0.3 eV on average, either way.", "In our tests on five halides of Tl or Pb, HSE06's gap with the coupling was 0.4 to 1.0 eV narrower than the measured one.", "Coordinates of k are in the reciprocal axes of the conventional cell.", "The remaining notes are on the crystal's structure and ground state.", "Without spin–orbit coupling, the gap in r²SCAN+rVV10 of a halide of Tl or Pb is typically about 10% too narrow.", "With spin–orbit coupling a gap in r²SCAN+rVV10 is usually too narrow, so it needn't be nearer the real one than the gap without."], "caution": "Some of these results are doubtful; see the notes after them.", "values": {"refractive_index_at_long_wavelengths": 1.93, "electronic_permittivity": 3.72, "refractive_index_at_589_nm": 1.98, "refractive_index_at_589_nm_by_polarisation": {"across c": 2.0, "along c": 1.95}, "birefringence_at_long_wavelengths": 0.034, "birefringence_at_589_nm": 0.042, "abbe_number": 24, "onset_of_direct_absorption_at_1_per_μm_eV": 4.2, "onset_above_band_gap_eV": 0.08, "onset_of_direct_absorption_at_10_per_μm_eV": 4.86, "direct_absorption_at_589_nm_per_μm": 0, "efficiency_of_an_ideal_solar_cell_0.5_μm_thick_by_direct_absorption_percent": 0.0}, "structure": {"cell": {"a": 8.321, "c": 14.403}, "sites": [["Rb", "4a", 0, 0, 0.25], ["Tl", "8h", 0.1576, 0.6576, 0], ["Zn", "4b", 0, 0.5, 0.25], ["Cl", "4c", 0, 0, 0], ["Cl", "16l", 0.1524, 0.6524, 0.3456]], "relaxed_in": "r²SCAN+rVV10", "starting_structure": "a calculated one from the Alexandria database"}, "ground_state": {"method": "r²SCAN+rVV10", "program": "dft", "energy_above_hull_meV_per_atom": 0, "magnetic_order": "none"}, "notes_on_the_results": {"notes": ["Every transition is moved up by 0.52 eV, which makes the least direct gap 4.12 eV, as in HSE06. That is also its band gap.", "The transition across r²SCAN+rVV10's least direct gap, at the zone-boundary point k = (0, 0, 1), is allowed: its Kane energy 2|p|²/m is 1.10 eV, as a mean over polarisations (1.7 across c and 0.00 along c). That is summed over the 2 transitions within about 0.03 eV of the lowest.", "Some polarisation reaches 1 per μm at 4.16 eV, and at 4.70 eV all of them do, a spread of 0.54 eV. By axis, it is first reached at 4.16 eV across c and 4.70 eV along c.", "Up to 11 eV, the mean ε₂, smoothed by 0.1 eV, has peaks of 5.0 at 5.7 eV, 5.0 at 6.9 eV and 3.6 at 10.4 eV.", "Spin–orbit coupling, which is left out, narrows the least direct gap by 0.26 eV, and may move the onsets by as much."]}, "run_times": {"this_property": ["HSE06 single point with band energies (18 atoms, 16 k-points, bands at 2 k-points): 15 s on 16 vCPUs (AMD EPYC).", "r²SCAN+rVV10 single point with independent-particle optics (18 atoms, 32 k-points, 171 bands, k·p interpolation between the k-points): 50 s on 4 vCPUs (AMD EPYC).", "r²SCAN+rVV10 single point with independent-particle optics (18 atoms, 32 k-points, 1 k-point for the optics, 44 empty bands): 27 s on 4 vCPUs (AMD EPYC).", "Together these used 9.1 vCPU-minutes."]}}